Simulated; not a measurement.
{"formula": "Na2SiO3", "space_group": "Cmc2_1", "property": "Raman spectrum", "method": {"name": "harmonic modes at Γ, from force constants, Born charges and Raman tensors by perturbation theory in r²SCAN, with Placzek's formula for a powder's areas at 532 nm and 300 K, off resonance", "program": "The DFT code, with our own scripts for the modes, their symmetries and their areas", "known_error": "In our tests on 40 insulators, half of 110 measured Raman lines were met within 1.4%, and nine in ten within 7%; the line of largest area was the one that is measured strongest in 8 of 10 crystals (whose spectra we took from memory), and no efficiency was set against a measured one."}, "notes": ["Strongest means of largest area. Widths aren't calculated, and a narrow line may stand taller.", "Only a few kinds of bond are examined in naming a mode's motion, so it may also stretch others.", "Stability away from Γ wasn't calculated.", "The remaining notes are on the crystal's structure and ground state.", "The gap in r²SCAN is typically 20 to 30% too narrow, by our tests."], "structure": {"cell": {"a": 10.514, "b": 6.064, "c": 4.795}, "sites": [["Na", "8b", 0.1654, 0.1616, 0], ["Si", "4a", 0, 0.3418, 0.4611], ["O", "4a", 0, 0.4138, 0.1223], ["O", "8b", 0.1299, 0.2116, 0.5179]], "relaxed_in": "r²SCAN", "starting_structure": "a measured one from the Crystallography Open Database"}, "values": {"lines_allowed_by_symmetry": 33, "strongest_line_cm-1": 970, "strongest_line_percent_of_area": 39, "strongest_line_efficiency_1e-9_per_cm_per_sr": 19, "total_efficiency_1e-9_per_cm_per_sr": 48, "lines": [{"frequency_cm-1": 141, "symmetry": "A2", "area_percent_of_strongest": "<1", "kinetic_energy_and_motion": "Na 52%, O 43%"}, {"frequency_cm-1": 170, "symmetry": "A1", "area_percent_of_strongest": 8, "kinetic_energy_and_motion": "Na 61%, O 29%"}, {"frequency_cm-1": 184, "symmetry": "B1", "area_percent_of_strongest": 3, "kinetic_energy_and_motion": "Na 95%"}, {"frequency_cm-1": 188, "symmetry": "A2", "area_percent_of_strongest": 3, "kinetic_energy_and_motion": "Na 56%, O 44%"}, {"frequency_cm-1": 201, "symmetry": "B1", "area_percent_of_strongest": "<1", "kinetic_energy_and_motion": "O 72%, Na 24%"}, {"frequency_cm-1": 201, "symmetry": "B2", "area_percent_of_strongest": "<1", "kinetic_energy_and_motion": "Na 94%"}, {"frequency_cm-1": 203, "symmetry": "A2", "area_percent_of_strongest": "<1", "kinetic_energy_and_motion": "Na 91%"}, {"frequency_cm-1": 204, "symmetry": "A1", "area_percent_of_strongest": "<1", "kinetic_energy_and_motion": "Na 64%, O 25%"}, {"frequency_cm-1": 219, "symmetry": "A2", "area_percent_of_strongest": 3, "kinetic_energy_and_motion": "O 48%, Na 43%"}, {"frequency_cm-1": 233, "symmetry": "B2", "area_percent_of_strongest": "<1", "kinetic_energy_and_motion": "Na 88%"}, {"frequency_cm-1": 243, "symmetry": "A1", "area_percent_of_strongest": "<1", "kinetic_energy_and_motion": "Na 87%"}, {"frequency_cm-1": 244, "symmetry": "A2", "area_percent_of_strongest": 6, "kinetic_energy_and_motion": "Na 52%, O 42%"}, {"frequency_cm-1": 245, "symmetry": "B2", "area_percent_of_strongest": "<1", "kinetic_energy_and_motion": "Na 71%, O 17%"}, {"frequency_cm-1": 251, "symmetry": "B1", "area_percent_of_strongest": "<1", "kinetic_energy_and_motion": "Na 90%"}, {"frequency_cm-1": 269, "symmetry": "B1", "area_percent_of_strongest": "<1", "kinetic_energy_and_motion": "Na 48%, O 46%"}, {"frequency_cm-1": 273, "symmetry": "A1", "area_percent_of_strongest": 5, "kinetic_energy_and_motion": "Na 49%, O 45%"}, {"frequency_cm-1": 302, "symmetry": "B1", "area_percent_of_strongest": 1, "kinetic_energy_and_motion": "O 94%"}, {"frequency_cm-1": 302, "symmetry": "B2", "area_percent_of_strongest": 2, "kinetic_energy_and_motion": "O 85%"}, {"frequency_cm-1": 388, "symmetry": "A2", "area_percent_of_strongest": 6, "kinetic_energy_and_motion": "O 89%"}, {"frequency_cm-1": 393, "symmetry": "A1", "area_percent_of_strongest": 14, "kinetic_energy_and_motion": "O 84%"}, {"frequency_cm-1": 411, "symmetry": "A2", "area_percent_of_strongest": 9, "kinetic_energy_and_motion": "O 72%, Si 25%"}, {"frequency_cm-1": 415, "symmetry": "B2", "area_percent_of_strongest": 2, "kinetic_energy_and_motion": "O 86%"}, {"frequency_cm-1": 498, "symmetry": "A1", "area_percent_of_strongest": 3, "kinetic_energy_and_motion": "O 62%, Si 38%"}, {"frequency_cm-1": 522, "symmetry": "B1", "area_percent_of_strongest": "<1", "kinetic_energy_and_motion": "O 81%, Si 19%"}, {"frequency_cm-1": 537, "symmetry": "B2", "area_percent_of_strongest": 2, "kinetic_energy_and_motion": "O 66%, Si 34%"}, {"frequency_cm-1": 582, "symmetry": "A1", "area_percent_of_strongest": 62, "kinetic_energy_and_motion": "O 56%, Si 44%"}, {"frequency_cm-1": 715, "symmetry": "B2", "area_percent_of_strongest": 1, "kinetic_energy_and_motion": "Si 68%, O 32%; stretches Si–O"}, {"frequency_cm-1": 874, "symmetry": "A1", "area_percent_of_strongest": 4, "kinetic_energy_and_motion": "O 82%, Si 18%; stretches Si–O"}, {"frequency_cm-1": 894, "symmetry": "B2", "area_percent_of_strongest": "<1", "kinetic_energy_and_motion": "O 84%, Si 16%; stretches Si–O"}, {"frequency_cm-1": 955, "symmetry": "B2", "area_percent_of_strongest": 8, "kinetic_energy_and_motion": "O 80%, Si 20%; stretches Si–O"}, {"frequency_cm-1": 970, "symmetry": "A1", "area_percent_of_strongest": 100, "kinetic_energy_and_motion": "O 68%, Si 32%; stretches Si–O"}, {"frequency_cm-1": 1021, "symmetry": "A2", "area_percent_of_strongest": 8, "kinetic_energy_and_motion": "O 54%, Si 46%; stretches Si–O"}, {"frequency_cm-1": 1022, "symmetry": "B1", "area_percent_of_strongest": "<1", "kinetic_energy_and_motion": "O 53%, Si 47%; stretches Si–O"}], "optical_modes_by_where_symmetry_allows_them": {"Raman": "8A2", "Raman and infrared": "9A1 + 7B1 + 9B2"}, "mean_electronic_permittivity": 2.33}, "ground_state": {"method": "r²SCAN", "program": "dft", "energy_above_hull_meV_per_atom": 0, "magnetic_order": "none"}, "notes_on_the_results": {"notes": ["In the vibration at 970 cm⁻¹, with the largest move of an atom taken as 0.1 Å, the first-order changes of length include −0.07 to +0.14 Å for Si–O (1.60 to 1.68 Å long, and changing most at 1.60) and −0.06 to +0.01 Å for Na–O (2.29 to 2.53 Å long, and changing most at 2.30).", "For the three strongest lines, the sites with at least 15% of the kinetic energy are: O2 (67%) and Si (32%) in the A1 line at 970 cm⁻¹; Si (44%), O2 (33%) and O1 (23%) in the A1 line at 582 cm⁻¹; O2 (70%) in the A1 line at 393 cm⁻¹. An element's sites are numbered in the structure's order.", "Polar modes are given at their transverse frequencies, with only the Raman area that is scattered within about 15 cm⁻¹ of those. Their longitudinal and oblique waves scatter at other frequencies, up to 1107 cm⁻¹, and are left out of the lines, the total and the shares."]}, "run_times": {"this_property": ["r²SCAN DFPT Γ-point phonons, permittivity and Born charges with their ground state (12 atoms, 72 k-points, further k-points of its own for the field's response): 60 s on 4 vCPUs (AMD EPYC).", "r²SCAN DFPT Raman tensors and χ⁽²⁾ with their ground state (12 atoms, 36 k-points, 80-point k-mesh for the density and further k-points of its own for the field's response): 27 s on 16 vCPUs (AMD EPYC).", "Together these used 11 vCPU-minutes."]}}